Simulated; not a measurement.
{"formula": "HfTaGa", "space_group": "Fmmm", "property": "plasma frequency and Fermi velocity", "method": {"name": "r²SCAN", "program": "The DFT code and BoltzTraP2 26.3.1", "known_error": "In our tests on 28 metals, its plasma frequencies missed the measured ones by 13% in the median and were mostly too high, most of all in the magnets Fe and FeSn, at 1.7 and 2.6 times the measured."}, "notes": ["BoltzTraP2 interpolated the bands from 2197 irreducible k-points. The sums over the Fermi surface are at 300 K, without spin–orbit coupling. The plasma frequency is Drude's, unscreened. All electrons are taken to have one mean free path λ, which isn't calculated. Correlations that make electrons heavier are left out."], "structure": {"cell": {"a": 5.169, "b": 9.023, "c": 9.236}, "sites": [["Hf", "8h", 0, 0.1567, 0], ["Ta", "8i", 0, 0, 0.3487], ["Ga", "8f", 0.25, 0.25, 0.25]], "relaxed_in": "r²SCAN", "starting_structure": "a calculated one from the Open Quantum Materials Database"}, "values": {"plasma_frequency_eV": 3.15, "rms_fermi_velocity_1e5_m_per_s": 4.9, "resistivity_times_mean_free_path_1e-16_ohm_m2": 25.1, "lowest_plasma_frequency_eV": 2.68, "highest_plasma_frequency_eV": 3.83, "resistivity_times_mean_free_path_along_best_axis_1e-16_ohm_m2": 16.9, "resistivity_times_mean_free_path_along_worst_axis_1e-16_ohm_m2": 35.1}, "ground_state": {"method": "r²SCAN", "program": "dft", "energy_above_hull_meV_per_atom": 28, "magnetic_order": "none"}, "notes_on_the_results": {"notes": ["The plasma frequency is 3.83 eV along a, 2.80 along c and 2.68 along b, with a root mean square of 3.15. On their own k-mesh, these sums have 0.28 states per eV and atom at the Fermi level.", "The resistivity times λ is 16.9 × 10⁻¹⁶ Ω m² along a, 31.6 along c and 35.1 along b, with a harmonic mean of 25.1."]}, "run_times": {"this_property": ["r²SCAN single point with band energies (6 atoms, 8×8×8 k-mesh, bands at 125 k-points): 16 s on 4 vCPUs (AMD EPYC).", "r²SCAN single point with band energies, 6 runs (6 atoms, 8×8×8 k-mesh): from 6 s (bands at 343 k-points) to 22 s (bands at 2,197 k-points) on 16 vCPUs (AMD EPYC), summing to 73 s.", "BoltzTraP2, band interpolation and Boltzmann transport, 4 runs (6 atoms, 6 bands): from 5 s (125 irreducible k-points) to 35 s (2,197 irreducible k-points) on 4 vCPUs (AMD EPYC), summing to 53 s.", "Together these used 24 vCPU-minutes."]}}